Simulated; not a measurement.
{"formula": "LaTiAsO2", "space_group": "Cmcm", "property": "relaxed structure and formation energy", "method": {"name": "r²SCAN", "program": "dft", "known_error": "On oxides and halides in our tests, it missed measured formation enthalpies by 0.07 eV per atom and volumes by 1% on average. Its competing phases and elements may have used any of our builds. Put on one zero, their energies agreed within 0.13 meV per atom in nine of ten, but about one magnetic run in fifty ended in another state."}, "notes": ["A learned potential took the relaxation's first steps, and DFT finished it. No distortion of lower symmetry was looked for, except any that an order of spins or orbitals brings, so the crystal may be unstable against one.", "The hull is built from a list of measured and predicted phases of these elements, in the same method. Most of those were relaxed by a learned potential and then loosely by DFT, which in a few left the potential's cell as it was.", "In our tests the cohesive energies of 22 transition metals missed by 0.4 eV per atom on average, and a compound carries its elements' errors in proportion.", "Our list of phases has no other structure of this formula, so none was compared."], "caution": "Some of these results are doubtful; see the notes after them.", "values": {"formation_energy_eV_per_atom": -2.794, "energy_above_hull_meV_per_atom": 0, "cohesive_energy_eV_per_atom": 6.23, "band_gap_eV": 0.0, "states_at_fermi_level_per_eV_per_atom": 0.012, "unenhanced_sommerfeld_coefficient_mJ_per_K2_per_mol_of_atoms": 0.03, "density_g_per_cm3": 6.15, "volume_Å3_per_atom": 15.87, "magnetic_order": "none", "dimensions_of_bonding": 3, "is_polar": false, "nearest_neighbours_Å": {"Ti–O": 1.89, "La–O": 2.5, "Ti–As": 2.65}, "neighbours": {"La": "6 O (4 at 2.50 and 2 at 2.53 Å) and 3 As (1 at 3.18 and 2 at 3.29 Å) [2 more As at 4.16 Å]", "Ti": "2 O at 1.89 Å (180° apart) and 4 As at 2.65 Å [TiO₂As₄ octahedron, angles 86 to 94°]", "As": "4 Ti at 2.65 Å and 3 La (1 at 3.18 and 2 at 3.29 Å)", "O": "1 Ti at 1.89 Å and 3 La (2 at 2.50 and 1 at 2.53 Å)"}, "shortest_distances_of_other_pairs_Å": {"Ti–Ti": 3.57, "La–Ti": 3.67, "La–La": 3.8}, "lowest_mixture_of_other_formulas": [{"formula": "La2Ti2O7", "space_group": "P2_1", "share_of_atoms": 0.629, "formation_energy_eV_per_atom": -3.639, "structure_is_from": "the Materials Project"}, {"formula": "TiAs", "space_group": "P6_3/mmc", "share_of_atoms": 0.171, "formation_energy_eV_per_atom": -1.06, "structure_is_from": "the Materials Project"}, {"formula": "LaAs", "space_group": "Fm-3m", "share_of_atoms": 0.114, "formation_energy_eV_per_atom": -1.838, "structure_is_from": "the Materials Project"}, {"formula": "LaAs2", "space_group": "P2_1/c", "share_of_atoms": 0.086, "formation_energy_eV_per_atom": -1.237, "structure_is_from": "the Materials Project"}], "energy_above_that_mixture_meV_per_atom": -8}, "structure": {"cell": {"a": 3.796, "b": 11.726, "c": 7.131}, "sites": [["La", "4c", 0, 0.2733, 0.25], ["Ti", "4a", 0, 0, 0], ["As", "4c", 0, 0.5441, 0.25], ["O", "8f", 0, 0.1583, 0.5503]], "relaxed_in": "r²SCAN", "before_relaxation": {"source": "a guess, made by putting other elements into another crystal's structure, and relaxing or resizing it with learned potentials", "space_group": "Cmcm", "cell": {"a": 3.785, "b": 11.73, "c": 7.12}, "sites": [["La", "4c", 0, 0.2738, 0.25], ["Ti", "4a", 0, 0, 0], ["As", "4c", 0, 0.5446, 0.25], ["O", "8f", 0, 0.1589, 0.5516]]}}, "notes_on_the_results": {"notes": ["The states at the Fermi level are averaged over about 0.1 eV. The mesh of k-points doesn't resolve so few, so they and the Sommerfeld coefficient are only rough.", "Through its 3 As and 6 O, La shares faces with 2 La and 2 Ti, edges with 4 La and 4 Ti, and corners with 4 La and 4 Ti. Through its 4 As and 2 O, Ti shares faces with 2 La, edges with 4 La and 4 Ti, and corners with 4 La and 4 Ti (Ti–As–Ti 158°).", "The formation energy is relative to double hcp La, ω-Ti (lower in r²SCAN than its usual form), black As (not its usual form) and O₂ molecules.", "The relaxed crystal is itself among the listed phases, one built by analogy with a form of CeTiAsO₂.", "No lower state came from starting with parallel spins.", "It has no gap, as the valence and conduction bands overlap, by at least 0.15 eV.", "Its bands, in r²SCAN, touch or overlap only slightly, and that functional can close a real gap."]}, "run_times": {"relaxation_and_ground_state": ["The learned potential PET-MAD, first guess at the structure, which DFT may not use (10 atoms): 16 s on 4 vCPUs (AMD EPYC).", "r²SCAN single point, 5 runs (10 atoms): from 14 s (72 k-points, spin-polarised) to 25 s (540 k-points) on 4 vCPUs (AMD EPYC), summing to 91 s.", "r²SCAN relaxation (10 atoms, 240 k-points, 6 steps): 11 s on 16 vCPUs (AMD EPYC).", "r²SCAN single point with band energies, 2 runs (10 atoms, 288 k-points): 11 s (bands at 245 k-points) and 19 s (bands at 794 k-points) on 16 vCPUs (AMD EPYC).", "r²SCAN single point with band energies, 2 runs (10 atoms, 288 k-points): 15 s (bands at 20 k-points) and 19 s (bands at 28 k-points) on 4 vCPUs (AMD EPYC).", "Together these used 20 vCPU-minutes."]}}